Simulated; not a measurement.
{"formula": "Cs2Ce2ZrSe6", "space_group": "C2/m", "property": "relaxed structure and formation energy", "method": {"name": "r²SCAN+rVV10", "program": "dft", "known_error": "On compounds with a large volume per atom in our tests, it missed measured formation enthalpies by 0.06 eV per atom and volumes by 1.7% on average. Its competing phases and elements may have used any of our builds. Put on one zero, their energies agreed within 0.13 meV per atom in nine of ten, but about one magnetic run in fifty ended in another state."}, "notes": ["A learned potential took the relaxation's first steps, and DFT finished it. No distortion of lower symmetry was looked for, except any that an order of spins or orbitals brings, so the crystal may be unstable against one.", "The hull is built from a list of measured and predicted phases of these elements, in the same method. Most of those were relaxed by a learned potential and then loosely by DFT, which in a few left the potential's cell as it was.", "In our tests the cohesive energies of 22 transition metals missed by 0.4 eV per atom on average, and a compound carries its elements' errors in proportion.", "A label such as Se1 counts that element's sites, in the structure's order.", "The formation energy is relative to bcc Cs, fcc Ce, ω-Zr (lower in r²SCAN+rVV10 than its usual form) and trigonal Se.", "Our list of phases has no other structure of this formula, so none was compared.", "r²SCAN leaves the 4f electron of trivalent Ce at the Fermi level, which can make an insulator a metal. A partly filled 4f shell has several states in r²SCAN, and a calculation can end in one that is up to 0.1 eV per atom above the lowest.", "Beside the open 4f shell of trivalent Ce, Eu or Yb, the gap in r²SCAN+rVV10 usually opens at the 4f levels, and was 4 to 8 times too narrow in our tests on five oxides.", "r²SCAN+rVV10 can choose the wrong magnetic order, or give one to a crystal that really has none.", "The moment on Ce is the spin alone, without the orbital moment, which opposes the spin and is usually larger."], "caution": "Some of these results are doubtful; see the notes after them.", "values": {"formation_energy_eV_per_atom": -1.887, "energy_above_hull_meV_per_atom": 27, "cohesive_energy_eV_per_atom": 4.84, "band_gap_eV": 0.6, "gap_is_direct": true, "least_direct_gap_eV": 0.6, "density_g_per_cm3": 4.76, "volume_Å3_per_atom": 35.23, "magnetic_order": "antiferromagnetic", "kind_of_order_is_decided_in_this_method": false, "net_moment_μB_per_formula_unit": 0.0, "dimensions_of_bonding": 3, "is_polar": false, "nearest_neighbours_Å": {"Zr–Se": 2.73, "Ce–Se": 2.97, "Cs–Se": 3.57}, "neighbours": {"Cs": "6 Se (2 at 3.57, 2 at 3.59 and 2 at 3.66 Å)", "Ce": "6 Se at 2.97 Å [CeSe₆ octahedron, angles 80 to 95°]", "Zr": "6 Se at 2.73 Å [ZrSe₆ octahedron]", "Se1": "1 Zr at 2.73 Å, 2 Ce at 2.97 Å and 2 Cs at 3.57 Å", "Se2": "1 Zr at 2.73 Å, 2 Ce at 2.97 Å and 2 Cs at 3.59 and 3.66 Å"}, "lowest_mixture_of_other_formulas": [{"formula": "CsCeSe2", "space_group": "R-3m", "share_of_atoms": 0.364, "formation_energy_eV_per_atom": -2.023, "structure_is_by_analogy": true}, {"formula": "Ce2ZrSe5", "space_group": "Pnma", "share_of_atoms": 0.364, "formation_energy_eV_per_atom": -2.009, "structure_is_from": "the Materials Project"}, {"formula": "Cs2ZrSe3", "space_group": "Cmcm", "share_of_atoms": 0.273, "formation_energy_eV_per_atom": -1.641, "structure_is_from": "the Materials Project"}], "energy_above_that_mixture_meV_per_atom": 27}, "structure": {"cell": {"a": 7.322, "b": 12.558, "c": 8.8, "beta": 106.72}, "sites": [["Cs", "4g", 0, 0.1723, 0], ["Ce", "4h", 0, 0.3334, 0.5], ["Zr", "2c", 0, 0, 0.5], ["Se", "4i", 0.2425, 0, 0.316], ["Se", "8j", 0.219, 0.1536, 0.6852]], "relaxed_in": "r²SCAN+rVV10", "before_relaxation": {"source": "a calculated one from the Alexandria database", "space_group": "C2/m", "cell": {"a": 7.326, "b": 12.567, "c": 8.917, "beta": 106.2}, "sites": [["Cs", "4g", 0, 0.1699, 0], ["Ce", "4h", 0, 0.3334, 0.5], ["Zr", "2c", 0, 0, 0.5], ["Se", "4i", 0.2486, 0, 0.318], ["Se", "8j", 0.2192, 0.1559, 0.6829]]}}, "notes_on_the_results": {"notes": ["The lowest orders that were compared lie within 1 meV per magnetic atom of each other, so in this method the crystal would order only below about 10 K, if at all, unless other pairs of spins couple more strongly.", "Through its 6 Se, Ce shares edges with 3 Ce and 3 Zr. Through its 6 Se, Zr shares edges with 6 Ce. That count leaves out Cs.", "The magnetic order is undecided, since the lowest states are too close to rank with confidence.", "The gap depends on the order: in r²SCAN+rVV10 and on the same k-points, another state, with a net moment of 2.0 μB per formula unit, has a gap that is 0.09 eV narrower.", "The band gap is direct, at the zone-boundary point k = (0, 1, 0). Here k is in the reciprocal axes of the conventional cell."]}, "run_times": {"relaxation_and_ground_state": ["The learned potential PET-MAD, first guess at the structure, which DFT may not use (11 atoms): 14 s on 4 vCPUs (Intel Xeon).", "r²SCAN+rVV10 single point (11 atoms, 24 k-points, spin-polarised): 4.5 min on 4 vCPUs (Intel Xeon).", "r²SCAN+rVV10 single point, 11 runs (spin-polarised): from 23 s (22 atoms, 30 k-points, light settings) to 2.8 min (11 atoms, 128 k-points) on 16 vCPUs, summing to 12 min.", "r²SCAN+rVV10 relaxation, 4 runs (11 atoms, spin-polarised): from 53 s (100 k-points, 2 steps) to 2.9 min (48 k-points, 6 steps) on 16 vCPUs, summing to 7.0 min.", "r²SCAN+rVV10 single point (11 atoms, 48 k-points, light settings): 17 s on 4 vCPUs (Intel Xeon).", "r²SCAN+rVV10 single point, 2 runs (22 atoms, 32 k-points, spin-polarised, light settings): 66 to 82 s each on 16 vCPUs (Intel Xeon).", "r²SCAN+rVV10 single point with band energies, 2 runs (11 atoms, 100 k-points, spin-polarised): 49 s (bands at 25 k-points) and 4.1 min (bands at 105 k-points) on 16 vCPUs.", "Together these used 7.2 vCPU-hours."]}}